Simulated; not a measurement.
{"formula": "Cs2PaPu2Se6", "space_group": "C2/m", "property": "magnetic ground state among collinear orders", "method": {"name": "r²SCAN+rVV10", "program": "dft", "known_error": "On compounds of Ce, Yb and the actinides in our tests, it told rightly whether a magnet has a net moment or is an antiferromagnet in 29 of 41, and gave moments to 30 of 43 that have no magnetic order."}, "notes": ["The moments are spins alone, and a site's is that within a sphere whose radius is about 0.4 of its atom's shortest bond.", "A label such as Se1 counts that element's sites, in the structure's order.", "The values with spin–orbit coupling rest on a further run, with no atom moved and the spins started along c. All the others leave it out. A small change in an actinide's spin doesn't show that the coupling matters little.", "Few compounds of Pa have been made, so a missing competing phase is likelier than usual.", "A partly filled 5f shell has several states in r²SCAN, and a calculation can end in one that is up to 0.1 eV per atom above the lowest, with another gap and another ranking of the magnetic orders.", "The moments on protactinium and plutonium are the spins alone, without the orbital moment, which opposes the spin and is usually as large or larger. The real moments on protactinium and plutonium, and their order, may be quite different, or they may vanish. With five 5f electrons plutonium's real moment is about 1 μB at most, and with six it is zero, so a larger spin here doesn't mean a larger real moment.", "The fillings of the 5f orbitals in these states weren't compared, so some of the difference between them may not be a coupling of the spins.", "r²SCAN puts the filled 5f levels of protactinium and plutonium too high and the empty ones too low, so the real gap may be much wider than r²SCAN's."], "caution": "Some of these results are doubtful; see the notes after them.", "structure": {"cell": {"a": 7.412, "b": 12.733, "c": 8.799, "beta": 106.48}, "sites": [["Cs", "4g", 0, 0.1688, 0], ["Pa", "2c", 0, 0, 0.5], ["Pu", "4h", 0, 0.3337, 0.5], ["Se", "4i", 0.2632, 0, 0.3154], ["Se", "8j", 0.2259, 0.1634, 0.6851]], "relaxed_in": "r²SCAN+rVV10", "starting_structure": "a calculated one from the Alexandria database"}, "values": {"magnetic_order": "antiferromagnetic", "kind_of_order_is_decided_in_this_method": true, "net_moment_μB_per_formula_unit": 0.0, "site_moments_μB": {"Pa": [0.94, -0.94], "Pu": [4.83, -4.83], "Se1": [0.06, -0.06]}, "with_spin_orbit": {"sizes_of_spin_moments_μB": {"Pa": 0.85, "Pu": 4.65}}, "without_it_on_the_same_k_points": {"sizes_of_spin_moments_μB": {"Pa": 0.94, "Pu": 4.83}}, "list_of_orders": [{"order": "the ground state's order (spins opposed in none of the Pu–Pu pairs at 4.24 Å, 1/3 of the Pa–Pu pairs at 4.25 Å and all of the Pu–Pu pairs at 4.26 Å)", "energy_meV_per_magnetic_atom": -31}, {"order": "spins opposed in none of the Pu–Pu pairs at 4.24 Å, half of the Pa–Pu pairs at 4.25 Å and half of the Pu–Pu pairs at 4.26 Å", "energy_meV_per_magnetic_atom": -29}, {"order": "spins opposed in all of the Pu–Pu pairs at 4.24 Å, half of the Pa–Pu pairs at 4.25 Å and none of the Pu–Pu pairs at 4.26 Å", "energy_meV_per_magnetic_atom": -27}, {"order": "parallel spins", "energy_meV_per_magnetic_atom": 0}]}, "ground_state": {"method": "r²SCAN+rVV10", "program": "dft", "energy_above_hull_meV_per_atom": 10}, "notes_on_the_results": {"notes": ["By their coarse meshes of k-points, the list's energies can be several meV off.", "Spins are opposed in all of the Pa–Pu pairs at 4.25 Å and in none at 4.27 Å.", "This is the lowest state found from 15 collinear starts. The list's distances and energies, per Pa or Pu atom, are from rougher runs with fewer k-points, on the structure relaxed from parallel spins. With the two compared states relaxed and with the full k-points, this state lies 36 meV per Pa or Pu atom below parallel spins. The list leaves out further states, from −24 up.", "The ground state's band edges weren't searched for again with spin–orbit coupling, so its gap with that may be too wide."]}}